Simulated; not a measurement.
{"formula": "NaF2", "space_group": "Immm", "property": "refractive index and optical absorption", "method": {"name": "r²SCAN by independent particles, moved to HSE06's gap, without excitons, local fields, phonons or spin–orbit coupling", "program": "dft", "known_error": "We have no test on magnets, and in our tests on 54 other crystals with direct gaps over 1.2 eV, it missed the refractive index measured below the gap by 3% on average."}, "notes": ["In a magnet one shift for all transitions is crude, and those within an ion's own shell, which colour many such crystals, are missing.", "The onsets share the error of HSE06's gap. We have no test on such magnets, and in our tests on 44 magnetic insulators of 3d metals HSE06 missed the measured gap by 0.7 eV on average.", "The remaining notes are on the crystal's structure and ground state.", "Where the moments lie on non-metals, the gap in r²SCAN can be far narrower than a hybrid functional's.", "r²SCAN can choose the wrong magnetic order, or give one to a crystal that really has none."], "caution": "Some of these results are doubtful; see the notes after them.", "values": {"refractive_index_at_long_wavelengths": 1.62, "electronic_permittivity": 2.85, "refractive_index_at_589_nm": 1.7, "refractive_index_at_589_nm_by_polarisation": {"along a": 1.29, "along b": 2.53, "along c": 1.29}, "birefringence_at_long_wavelengths": 0.997, "birefringence_at_589_nm": 1.239, "abbe_number": 9.2, "onset_of_direct_absorption_at_1_per_μm_eV": 4.01, "onset_above_band_gap_eV": 0.04, "onset_of_direct_absorption_at_10_per_μm_eV": 4.01, "direct_absorption_at_589_nm_per_μm": 0, "efficiency_of_an_ideal_solar_cell_0.5_μm_thick_by_direct_absorption_percent": 0.0}, "structure": {"cell": {"a": 4.095, "b": 4.295, "c": 4.296}, "sites": [["Na", "2a", 0, 0, 0], ["F", "4h", 0, 0.2272, 0.5]], "relaxed_in": "r²SCAN", "starting_structure": "a calculated one from the Alexandria database"}, "ground_state": {"method": "r²SCAN", "program": "dft", "energy_above_hull_meV_per_atom": 6, "magnetic_order": "antiferromagnetic"}, "notes_on_the_results": {"notes": ["Every transition is moved up by 1.68 eV, which makes the least direct gap 4.01 eV, as in HSE06. The band gap in HSE06 is 3.97 eV, and without phonons nothing is absorbed between the two.", "The transition across r²SCAN's least direct gap is allowed: its Kane energy 2|p|²/m is 1.62 eV, as a mean over polarisations (0.00 along a, 4.9 along b and 0.01 along c).", "Some polarisation reaches 1 per μm at 4.01 eV, and at 4.89 eV all of them do, a spread of 0.88 eV. By axis, it is first reached at 4.88 eV along a, 4.01 eV along b and 4.89 eV along c.", "Up to 11 eV, the mean ε₂, smoothed by 0.1 eV, has peaks of 16 at 4.1 eV and 3.0 at 5.6 eV.", "The mean indices, the absorption, its onsets and the efficiency are from n and k averaged over the three principal polarisations, whose permittivities are the eigenvalues of the complex tensor. The electronic permittivity is the mean of those eigenvalues in the static limit, and so needn't be the mean index squared.", "At photon energies where a polarisation has a negative ε₁ and an ε₂ under 0.05, it reflects light and hardly absorbs it, so its k counts as zero in the absorption, the onsets and the efficiency.", "The order of its spins splits polarisations that the given structure makes alike, so the spread of the onsets is unsure, and the birefringence may owe something to that order.", "The remaining notes are on the crystal's structure and ground state.", "The crystal's relaxation began in space group C2/m with 3 atoms in the primitive cell, and ended within 0.03 Å of the higher symmetry of space group Immm."]}, "run_times": {"this_property": ["HSE06 single point with band energies (6 atoms, 108 k-points, bands at 6 k-points, spin-polarised): 18 s on 16 vCPUs (Intel Xeon).", "r²SCAN single point with independent-particle optics (6 atoms, 486 k-points, 41 bands, k·p interpolation between the k-points, spin-polarised): 43 s on 4 vCPUs (Intel Xeon).", "r²SCAN single point with independent-particle optics (6 atoms, 486 k-points, 1 k-point for the optics, 10 empty bands, spin-polarised): 41 s on 4 vCPUs (Intel Xeon).", "Together these used 10 vCPU-minutes."]}}